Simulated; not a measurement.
{"formula": "GaS", "space_group": "P-6m2", "property": "relaxed structure and formation energy", "method": {"name": "r²SCAN+rVV10", "program": "dft", "known_error": "On layered crystals in our tests, it missed measured formation enthalpies by 0.08 eV per atom and volumes by 1.9% on average. Its competing phases and elements may have used one too. Put on one zero, their energies agreed within 0.13 meV per atom in nine of ten, but about one magnetic run in fifty ended in another state."}, "notes": ["A learned potential took the relaxation's first steps, and DFT finished it. No distortion of lower symmetry was looked for, except any that an order of spins or orbitals brings, so the crystal may be unstable against one.", "The hull is built from a list of measured and predicted phases of these elements, in the same method. Most of those were relaxed by a learned potential and then loosely by DFT, which in a few left the potential's cell as it was.", "A label such as Ga1 counts that element's sites, in the structure's order.", "The formation energy is relative to α-Ga and orthorhombic S₈.", "The gap in r²SCAN+rVV10 is typically 20 to 30% too narrow, by our tests."], "structure": {"cell": {"a": 3.58, "c": 15.522}, "sites": [["Ga", "2g", 0, 0, 0.0785], ["Ga", "2h", "1/3", "2/3", 0.4215], ["S", "2g", 0, 0, 0.3525], ["S", "2i", "2/3", "1/3", 0.1475]], "relaxed_in": "r²SCAN+rVV10", "before_relaxation": {"source": "a calculated one from the Alexandria database", "space_group": "P-6m2", "cell": {"a": 3.624, "c": 17.052}, "sites": [["Ga", "2g", 0, 0, 0.0724], ["Ga", "2h", "1/3", "2/3", 0.4276], ["S", "2g", 0, 0, 0.364], ["S", "2i", "2/3", "1/3", 0.136]]}}, "values": {"formation_energy_eV_per_atom": -0.774, "energy_above_hull_meV_per_atom": 0, "cohesive_energy_eV_per_atom": 3.83, "band_gap_eV": 1.91, "gap_is_direct": false, "least_direct_gap_eV": 2.21, "density_g_per_cm3": 3.92, "volume_Å3_per_atom": 21.54, "magnetic_order": "none", "dimensions_of_bonding": 2, "is_polar": false, "nearest_neighbours_Å": {"Ga–S": 2.33}, "neighbours": {"Ga1": "3 S at 2.33 Å and 1 Ga at 2.44 Å [GaS₃, with angles of 101°]", "Ga2": "3 S at 2.33 Å and 1 Ga at 2.44 Å [GaS₃, with angles of 101°]", "S1": "3 Ga at 2.33 Å", "S2": "3 Ga at 2.33 Å"}, "lowest_mixture_of_other_formulas": [{"formula": "Ga7S10", "space_group": "R32", "share_of_atoms": 0.85, "formation_energy_eV_per_atom": -0.803, "structure_is_by_analogy": true}, {"formula": "Ga", "share_of_atoms": 0.15}], "energy_above_that_mixture_meV_per_atom": -92}, "measured": ["Measured on GaS (phase not stated): band gap 2.5 eV (indirect, bulk).", "Measured on GaS (P63/mmc): band gap 2.4 eV (approximate).", "Measured on GaS (beta polytype, hexagonal, P63/mmc): band gap 2.53 eV (300 K, photomodulated reflectance).", "Measured on GaS (P63/mmc): density 3.86 g/cm³ (298 K).", "Measured on GaS (hexagonal, P63/mmc): density 3.75 g/cm³.", "Measured on GaS (P63/mmc): formation enthalpy -210 kJ/mol (298 K, thermochemical tables).", "Measured on GaS (P63/mmc): formation enthalpy -46.4 kcal/mol, or -1.01 eV/atom (298 K, combustion calorimetry).", "Measured on GaS (P63/mmc): formation enthalpy -209.3 kJ/mol, or -1.085 eV/atom (298 K).", "Measured on GaS (P63/mmc): smallest direct gap 2.79 eV (powder, diffuse reflectance).", "Measured on GaS (P63/mmc): smallest direct gap 2.92 eV (modulated reflectance at room temperature).", "Measured on GaS (hexagonal layered, P63/mmc): smallest direct gap 3.1 eV.", "Measured on GaS (P63/mmc): volume 21.57 Å³/atom (diffraction)."], "notes_on_the_results": {"notes": ["Through its 3 S, each Ga shares corners with 6 Ga (Ga–S–Ga 101°).", "The strongest bonds, judged by their lengths, form layers, and the shortest contact between those is S–S at 3.79 Å.", "Another structure of this formula, a measured one (COD 9008966) in space group P6_3/mmc, is level with the crystal, and has nearly the same volume.", "No moments survive from a start with parallel spins.", "The band gap is indirect, from Γ to a point near k = (0.5, 0, 0.33). The least direct gap lies at Γ. Here k is in the reciprocal axes of the conventional cell."]}, "run_times": {"relaxation_and_ground_state": ["The learned potential PET-MAD, first guess at the structure, which DFT may not use (8 atoms): 21 s on 4 vCPUs (AMD EPYC).", "r²SCAN+rVV10 single point (8 atoms, 98 k-points, spin-polarised): 13 s on 4 vCPUs (AMD EPYC).", "r²SCAN+rVV10 relaxation (8 atoms, 98 k-points, 7 steps): 17 s on 4 vCPUs (AMD EPYC).", "r²SCAN+rVV10 relaxation (8 atoms, 363 k-points, 4 steps): 8 s on 16 vCPUs (AMD EPYC).", "r²SCAN+rVV10 single point with band energies, 2 runs (8 atoms, 98 k-points): 9 s (bands at 12 k-points) and 14 s (bands at 53 k-points) on 4 vCPUs (AMD EPYC).", "Together these used 7.1 vCPU-minutes."]}}